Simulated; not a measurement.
{"formula": "Rh2TiSn", "space_group": "I4/mmm", "property": "relaxed structure and ground state", "method": {"name": "r²SCAN0", "program": "dft", "in_general": "The crystal is relaxed with density functional theory in a plane-wave PAW code, using r²SCAN0, a hybrid of r²SCAN with a quarter of exact exchange, with spin. DFT starts from a learned potential's guess (PET-MAD or PET-OMat) where that lies near the starting structure, and from the starting structure too where the guess goes far. A few collinear magnetic orders are tried wherever a moment survives, and the relaxation keeps the starting symmetry unless such an order lowers it. All this is at 0 K, for perfectly ordered crystals, without zero-point energy, spin–orbit coupling, a Hubbard U or long-range dispersion forces. Here r²SCAN relaxes each crystal first and searches its magnetic orders. r²SCAN0 then relaxes it again on a coarser k-mesh, and its energy is corrected to the usual mesh by the change that r²SCAN shows between the two. In HSE06, where we tested it, that leaves an error of about 2 meV per atom in an insulator, and up to 20 in a metal. Where both functionals give a crystal no moments and a gap of over 0.15 eV, and r²SCAN shows that the coarser mesh displaces its structure, that is corrected in the same way."}, "notes": ["r²SCAN0 began from r²SCAN's result, and ran on a coarser k-mesh. Its energy is corrected to the usual mesh by the change that r²SCAN shows between the two, which in a metal leaves it uncertain by 5 to 20 meV per atom."], "structure": {"cell": {"a": 4.093, "c": 7.233}, "sites": [["Rh", "4d", 0, 0.5, 0.25], ["Ti", "2a", 0, 0, 0], ["Sn", "2b", 0, 0, 0.5]], "relaxed_in": "r²SCAN0", "starting_structure": "a calculated one from the Open Quantum Materials Database", "before_relaxation": {"space_group": "I4/mmm", "cell": {"a": 4.146, "c": 7.364}, "sites": [["Rh", "4d", 0, 0.5, 0.25], ["Ti", "2a", 0, 0, 0], ["Sn", "2b", 0, 0, 0.5]]}}, "values": {"volume_Å3_per_atom": 15.15, "density_g_per_cm3": 10.21, "band_gap_eV": 0.0, "magnetic_order": "none"}, "notes_on_the_results": {"notes": ["Relaxed Rh₂TiSn: space group I4/mmm, 4 atoms in the primitive cell, 15.15 Å³ per atom, 10.21 g/cm³", "Neighbours: Rh has 4 Ti at 2.73 Å, 4 Sn at 2.73 Å and 4 Rh at 2.89 Å [cuboctahedron]. Ti has 8 Rh at 2.73 Å and 4 Sn at 2.89 Å [cuboctahedron]. Sn has 8 Rh at 2.73 Å and 4 Ti at 2.89 Å [cuboctahedron].", "Formation energy: −1.063 eV per atom, from fcc Rh (space group Fm-3m), ω-Ti (space group P6/mmm; r²SCAN0 puts this form 25 meV per atom lower than hcp Ti) and grey Sn (space group Fd-3m).", "Magnetism: no moments. No lower state with moments came from a search in r²SCAN, or from a start with high spins in r²SCAN0.", "r²SCAN had relaxed the crystal to 15.51 Å³ per atom.", "Band gap (r²SCAN0): none, so it is a metal."]}, "run_times": {"this_calculation": ["The learned potential PET-MAD, first guess at the structure, which DFT may not use (4 atoms): 10 s on 4 vCPUs (Intel Xeon).", "r²SCAN single point, 10 runs: from 6 s (4 atoms, 600 k-points, light settings) to 20 s (8 atoms, 300 k-points, spin-polarised, light settings) on 4 vCPUs (Intel Xeon), summing to 1.7 min.", "r²SCAN relaxation (4 atoms, 600 k-points, 6 steps): 10 s on 4 vCPUs (Intel Xeon).", "r²SCAN relaxation (4 atoms, 3,456 k-points, 5 steps): 8 s on 16 vCPUs (AMD EPYC).", "r²SCAN0 single point, 3 runs (4 atoms, 432 k-points): from 36 s to 7.3 min (spin-polarised) on 16 vCPUs, summing to 9.1 min.", "r²SCAN0 relaxation (4 atoms, 432 k-points, 5 steps): 4.0 min on 16 vCPUs (Intel Xeon).", "Together these used 3.7 vCPU-hours."]}}